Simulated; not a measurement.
{"formula": "Sb2SeS2", "space_group": "R-3m", "property": "Seebeck coefficient against doping and temperature", "of": {"carriers": "holes"}, "method": {"name": "Boltzmann equation at a constant relaxation time, on HSE06's bands with spin–orbit coupling, as our own script fitted them to its levels and r²SCAN's", "program": "The DFT code and BoltzTraP2 26.3.1", "known_error": "In our tests on 16 doped crystals with gaps under 1 eV in r²SCAN, it missed 66 measured coefficients by 20 μV/K in the median, and nine in ten by under 70. Our checks add no k-points between the lines that a note describes, so a value can occasionally be off by several times what they show, above all where many bands cross near an edge, as in a supercell."}, "notes": ["Each mass is that of one parabolic band with as many holes and the same conductivity or Seebeck coefficient. Those are of the holes alone, and count the undoped crystal's own among them.", "The values without an axis are for grains of all orientations side by side.", "While one sign of carrier conducts, the coefficient depends on how the relaxation time changes with energy, and not on its length. The second set of values has scattering in proportion to the density of states, which in doped crystals missed measurements by more, nearly always falling short, and sometimes had the wrong sign.", "Doping only moves the Fermi level in the static crystal's bands, which is crude at 10²¹ per cm³. Phonon drag and polarons are left out, and whether the crystal can be so doped or so heated isn't calculated.", "The remaining notes are on the crystal's structure and ground state.", "Without spin–orbit coupling, a narrow gap in r²SCAN+rVV10 of a compound of Sb, Te, Hg or Tl can be too wide as well as too narrow.", "With spin–orbit coupling a gap in r²SCAN+rVV10 is usually too narrow, so it needn't be nearer the real one than the gap without."], "caution": "Some of these results are doubtful; see the notes after them.", "values": {"net_doping_per_cm3": [1e+18, 1e+19, 1e+20, 1e+21], "seebeck_coefficient_microvolt_per_K": {"300 K": [578, 384, 207, 71], "600 K": [688, 493, 299, 127], "900 K": [211, 531, 351, 166]}, "seebeck_coefficient_with_scattering_by_density_of_states_microvolt_per_K": {"300 K": [454, 263, 118, 37], "600 K": [558, 395, 212, 71], "900 K": [-393, 302, 270, 104]}, "seebeck_coefficient_by_axis_microvolt_per_K": {"a": {"300 K": [587, 391, 212, 73], "600 K": [691, 498, 304, 130], "900 K": [95, 528, 356, 170]}, "c": {"300 K": [565, 371, 199, 66], "600 K": [681, 483, 290, 120], "900 K": [660, 536, 341, 157]}}, "conductivity_over_relaxation_time_1e18_per_ohm_m_s": {"300 K": [0.046, 0.47, 5.0, 49], "600 K": [0.048, 0.48, 4.8, 45], "900 K": [0.1, 0.45, 4.3, 40]}, "conductivity_over_relaxation_time_by_axis_1e18_per_ohm_m_s": {"a": {"300 K": [0.044, 0.45, 4.8, 49], "600 K": [0.048, 0.48, 4.8, 46], "900 K": [0.12, 0.46, 4.4, 41]}, "c": {"300 K": [0.052, 0.52, 5.3, 47], "600 K": [0.049, 0.49, 4.8, 42], "900 K": [0.063, 0.43, 4.2, 37]}}, "undoped_seebeck_coefficient_microvolt_per_K": {"600 K": -210, "900 K": -111}, "undoped_seebeck_coefficient_with_scattering_by_density_of_states_microvolt_per_K": {"600 K": -632, "900 K": -429}, "undoped_seebeck_coefficient_by_axis_microvolt_per_K": {"a": {"600 K": -346, "900 K": -208}, "c": {"600 K": 784, "900 K": 620}}, "undoped_conductivity_over_relaxation_time_1e18_per_ohm_m_s": {"600 K": 0.0046, "900 K": 0.11}, "undoped_conductivity_over_relaxation_time_by_axis_1e18_per_ohm_m_s": {"a": {"600 K": 0.0061, "900 K": 0.14}, "c": {"600 K": 0.0017, "900 K": 0.038}}, "undoped_carriers_of_each_sign_per_cm3": {"600 K": 3e+16, "900 K": 8e+17}, "fermi_level_below_the_valence_band_top_eV": {"300 K": [-0.09, -0.02, 0.05, 0.18], "600 K": [-0.25, -0.13, -0.01, 0.16], "900 K": [-0.42, -0.27, -0.09, 0.13]}, "conductivity_mass_in_electron_masses": {"300 K": [0.61, 0.6, 0.57, 0.58], "600 K": [0.59, 0.59, 0.59, 0.63], "900 K": [0.64, 0.64, 0.65, 0.7]}, "seebeck_mass_in_electron_masses": {"300 K": [1.9, 2.0, 2.2, 2.4], "600 K": [2.3, 2.3, 2.3, 2.4], "900 K": [2.4, 2.4, 2.4, 2.4]}, "highest_power_factor_over_relaxation_time_1e10_W_per_m_K2_s": {"300 K": 29, "600 K": 73, "900 K": 110}, "doping_at_that_power_factor_per_cm3": {"300 K": 4e+20, "600 K": 7e+20, "900 K": 1e+21}, "seebeck_coefficient_at_that_power_factor_microvolt_per_K": {"300 K": 116, "600 K": 147, "900 K": 166}, "gap_of_these_bands_eV": 0.76}, "structure": {"cell": {"a": 3.938, "c": 28.288}, "sites": [["Sb", "6c", 0, 0, 0.4013], ["Se", "3a", 0, 0, 0], ["S", "6c", 0, 0, 0.2158]], "relaxed_in": "r²SCAN+rVV10", "starting_structure": "a calculated one from the Open Quantum Materials Database"}, "ground_state": {"method": "r²SCAN+rVV10", "program": "dft", "energy_above_hull_meV_per_atom": 76, "magnetic_order": "none"}, "notes_on_the_results": {"notes": ["The bands are r²SCAN's, corrected by a fit to HSE06's own levels at 58 k-points. Near the edges the fit misses a point that is left out of it by about 1 meV, on average.", "The bands have a gap of 0.76 eV, against a gap of 0.56 eV in r²SCAN with spin–orbit coupling.", "Within 0.3 eV of their top, the valence bands have maxima at Γ (one valley) and at a point near k = (0.27, 0, 0.94) (6 valleys, 0.04 eV lower). Here k is in the reciprocal axes of the conventional cell. Valleys with a barrier of under 15 meV between them count as one. Where two bands cross, the interpolation can make the crossing look like a valley.", "The sums count the calculated bands' states within 1.2 eV of the band edges, with BoltzTraP2's limit on the Fermi function's argument (fd._FD_XMAX) set to 60. For the second set, our script finds the mean squared velocity at each energy in bins of 0.005 meV, on up to eight randomly shifted k-meshes.", "BoltzTraP2 interpolated the bands from 1,703 k-points that symmetry leaves distinct, and misses further points near the edges by about 1 meV. The crystal's lattice planes lie up to 9.4 Å apart, so each k-point near a band edge was put on a line of 16 across the zone, at right angles to those planes. As a check, the sums were repeated with lines of half as many, and with a Fourier series that is smoother from one line to the next, each time with other random shifts. That changes the given tables of Seebeck coefficients and conductivities by 1% or less, with a coefficient's size taken as at least 86 μV/K and at most 500.", "The undoped crystal's own electrons and holes change the coefficient by 10 μV/K or more up to 10¹⁹ per cm³ at 900 K, and the second set's often at heavier doping and lower temperature too. Those values hang on the gap, and on giving electrons and holes the same relaxation time.", "The undoped values hang on the gap, and the coefficient above all on the assumption that electrons and holes have the same relaxation time. At 600 K they hold only for a perfect crystal, since a real one's defects can outnumber so few carriers. At 300 K so few carriers cross the gap that they aren't given.", "The highest power factor is sought among the dopings of 10¹⁷ to 10²¹ per cm³ that give the coefficient the carriers' own sign, and leave the Fermi level within 0.5 eV of the gap. At 900 K it is still rising at one of those limits."]}, "run_times": {"this_property": ["r²SCAN single point, 2 runs (5 atoms): 3 s (100 k-points) and 5 s (392 k-points) on 4 vCPUs (AMD EPYC).", "r²SCAN single point with band energies, 3 runs (5 atoms, 242 k-points): from 7 s (bands at 33 k-points) to 11 s (bands at 104 k-points) on 4 vCPUs (AMD EPYC), summing to 25 s.", "r²SCAN+SOC single point with band energies, 3 runs (5 atoms, 169 k-points): from 10 s (bands at 48 k-points) to 23 s (bands at 188 k-points) on 16 vCPUs (Intel Xeon), summing to 55 s.", "r²SCAN+SOC single point with band energies (5 atoms, 169 k-points, bands at 10 k-points): 25 s on 4 vCPUs (Intel Xeon).", "Gaussian-process model of a hybrid's correction to the bands, 3 runs: 1 to 2 s each on 4 vCPUs (AMD EPYC), summing to 4 s.", "HSE06+SOC single point with band energies, 2 runs (5 atoms, 50 k-points, light settings): 1.8 min (bands at 28 k-points) and 1.8 min (bands at 20 k-points) on 16 vCPUs (Intel Xeon).", "r²SCAN+SOC single point with band energies, 7 runs (5 atoms, 169 k-points): from 25 s to 27 s (both of those: bands at 201 k-points) on 16 vCPUs (Intel Xeon), summing to 3.1 min.", "BoltzTraP2, band interpolation and Boltzmann transport, 3 runs (5 atoms, 4 bands): from 13 s (859 irreducible k-points) to 20 s (1,703 irreducible k-points) on 4 vCPUs (AMD EPYC), summing to 49 s.", "BoltzTraP2, band interpolation and search for valleys (5 atoms, 4 bands, 300 irreducible k-points): 4 s on 4 vCPUs (AMD EPYC).", "Together these used 2.1 vCPU-hours."]}}